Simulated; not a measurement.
{"formula": "Ag12InAl3", "space_group": "P4/mmm", "property": "plasma frequency and Fermi velocity", "method": {"name": "r²SCAN", "program": "The DFT code and BoltzTraP2 26.3.1", "known_error": "In our tests on 28 metals, its plasma frequencies missed the measured ones by 13% in the median and were mostly too high, most of all in the magnets Fe and FeSn, at 1.7 and 2.6 times the measured."}, "notes": ["BoltzTraP2 interpolated the bands from 3312 irreducible k-points. The sums over the Fermi surface are at 300 K, without spin–orbit coupling. The plasma frequency is Drude's, unscreened. All electrons are taken to have one mean free path λ, which isn't calculated. Correlations that make electrons heavier are left out."], "values": {"plasma_frequency_eV": 7.8, "rms_fermi_velocity_1e5_m_per_s": 12.0, "resistivity_times_mean_free_path_1e-16_ohm_m2": 10.1, "lowest_plasma_frequency_eV": 7.71, "highest_plasma_frequency_eV": 7.85, "resistivity_times_mean_free_path_along_best_axis_1e-16_ohm_m2": 9.91, "resistivity_times_mean_free_path_along_worst_axis_1e-16_ohm_m2": 10.4}, "structure": {"cell": {"a": 4.125, "c": 16.053}, "sites": [["Ag", "1a", 0, 0, 0], ["Ag", "1b", 0, 0, 0.5], ["Ag", "2g", 0, 0, 0.2554], ["Ag", "4i", 0, 0.5, 0.1331], ["Ag", "4i", 0, 0.5, 0.3778], ["In", "1c", 0.5, 0.5, 0], ["Al", "1d", 0.5, 0.5, 0.5], ["Al", "2h", 0.5, 0.5, 0.2552]], "relaxed_in": "r²SCAN", "starting_structure": "a calculated one from the Alexandria database"}, "ground_state": {"method": "r²SCAN", "program": "dft", "energy_above_hull_meV_per_atom": 39, "magnetic_order": "none"}, "notes_on_the_results": {"notes": ["The plasma frequency is 7.85 eV in the ab plane and 7.71 along c, with a root mean square of 7.80. On their own k-mesh, these sums have 0.28 states per eV and atom at the Fermi level.", "The resistivity times λ is 9.91 × 10⁻¹⁶ Ω m² in the ab plane and 10.4 along c, with a harmonic mean of 10.1."]}, "run_times": {"this_property": ["r²SCAN single point with band energies, 18 runs (16 atoms, 196 k-points): from 10 s (bands at 40 k-points) to 52 s (bands at 320 k-points) on 16 vCPUs, summing to 8.3 min.", "BoltzTraP2, band interpolation and Boltzmann transport, 5 runs (16 atoms, 10 bands): from 16 s (84 irreducible k-points) to 26 s (1,224 irreducible k-points) on 4 vCPUs (AMD EPYC), summing to 1.7 min.", "BoltzTraP2, band interpolation and Boltzmann transport (16 atoms, 10 bands, 3,312 irreducible k-points): 72 s on 32 vCPUs (Intel Xeon).", "Together these used 3.0 vCPU-hours."]}}